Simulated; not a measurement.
{"formula": "Ge2Br3F", "space_group": "C2/m", "property": "spin–orbit splittings at the band edges", "method": {"name": "r²SCAN with spin–orbit coupling", "program": "dft", "known_error": "In our tests on 11 semiconductors with no atom heavier than tellurium, r²SCAN's split-off energies were typically 5% under the measured ones (in Carrier and Wei, arXiv:cond-mat/0403409), while its gaps are usually too narrow, and its spin splittings have had only one test against measurement (Sakano et al., arXiv:1205.3005)."}, "notes": ["The bands, and so the gap, were made self-consistent with spin–orbit coupling, with no atom moved.", "The crystal has an inversion, which with time reversal keeps every level twofold, so no band's spins are split.", "Coordinates of k are in the reciprocal axes of the conventional cell.", "The remaining notes are on the crystal's structure and ground state.", "The gap of a halide in r²SCAN+rVV10 is typically 25 to 35% too narrow, by our tests."], "caution": "The crystal's structure or ground state is in some doubt; see the notes after the results.", "structure": {"cell": {"a": 21.256, "b": 3.927, "c": 8.977, "beta": 112.41}, "sites": [["Ge", "4i", 0.0966, 0, 0.3282], ["Ge", "4i", 0.3603, 0, 1.0118], ["Br", "4i", 0.0294, 0, 0.8093], ["Br", "4i", 0.2218, 0, 0.1596], ["Br", "4i", 0.403, 0, 0.4744], ["F", "4i", 0.4013, 0, 0.8652]], "relaxed_in": "r²SCAN+rVV10", "starting_structure": "a calculated one from the Alexandria database"}, "values": {"r²SCAN_gap_without_the_coupling_eV": 2.75, "r²SCAN_gap_with_the_coupling_eV": 2.72, "valence_top_at": "near k = (0.06, 0.13, 0.44)", "conduction_bottom_at": "Γ", "valence_spin_splitting_meV": 0, "valence_spin_splitting_coefficient_α_eV_Å": 0, "conduction_spin_splitting_meV": 0, "conduction_spin_splitting_coefficient_α_eV_Å": 0}, "ground_state": {"method": "r²SCAN+rVV10", "program": "dft", "energy_above_hull_meV_per_atom": 72, "magnetic_order": "none"}, "notes_on_the_results": {"notes": ["Without the coupling, neither edge is a threefold level that lies clear of the other bands, so no split-off energy is given.", "The remaining notes are on the crystal's structure and ground state.", "The crystal's relaxation moved far from the starting structure."]}, "run_times": {"this_property": ["r²SCAN single point, 2 runs (12 atoms): 12 s (36 k-points) and 23 s (120 k-points) on 4 vCPUs (Intel Xeon).", "r²SCAN single point with band energies (12 atoms, 36 k-points, bands at 61 k-points): 6 s on 16 vCPUs (Intel Xeon).", "r²SCAN single point with band energies (12 atoms, 36 k-points, bands at 13 k-points): 16 s on 4 vCPUs (Intel Xeon).", "r²SCAN+SOC single point with band energies (12 atoms, 36 k-points, with a search for the band edges over many further k-points): 39 s on 16 vCPUs (AMD EPYC).", "Together these used 15 vCPU-minutes."]}}